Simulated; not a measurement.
{"formula": "CuInHfS3", "space_group": "P2_1/m", "property": "effective masses", "method": {"name": "r²SCAN without spin–orbit coupling or phonons, as the bare bands' conductivity masses, averaged over each edge's carriers at 300 K", "program": "The DFT code and BoltzTraP2 26.3.1", "known_error": "In our tests against HSE06 with spin–orbit coupling, r²SCAN's mean masses were 8% off for the electrons of 12 semiconductors and 13% off for the holes of nine, which were mostly too light."}, "notes": ["A carrier's mass is the harmonic mean over directions.", "The distance to the next band is the least at one k-point, among the states within 0.1 eV of the edge.", "Coordinates of k are in the reciprocal axes of the conventional cell.", "The remaining notes are on the crystal's structure and ground state.", "r²SCAN puts Cu's and Ag's filled d levels too high, so such a compound's gap is typically 0.6 to 1.1 eV too narrow, and can close."], "structure": {"cell": {"a": 8.525, "b": 3.699, "c": 8.948, "beta": 110.8}, "sites": [["Cu", "2e", 0.08, 0.25, 0.1018], ["In", "2e", 0.2175, 0.25, 0.7574], ["Hf", "2e", 0.6837, 0.25, 0.6611], ["S", "2e", 0.124, 0.25, 0.3704], ["S", "2e", 0.5316, 0.25, 0.3493], ["S", "2e", 0.784, 0.25, 0.9584]], "relaxed_in": "r²SCAN", "starting_structure": "a calculated one from the Alexandria database"}, "values": {"electron_mass_mₑ": 0.9, "electron_masses_by_direction_mₑ": {"along b": 0.35, "at 2° from a": 2.1, "at 2° from the normal to the ab plane": 38}, "electron_density_of_states_mass_mₑ": 2.2, "effective_density_of_conduction_states_at_300_K_per_cm3": 8e+19, "conduction_bottom_at": "zone-boundary point k = (0.5, 0, 0)", "distance_to_the_next_conduction_band_eV": 0.3, "hole_mass_mₑ": 1.6, "hole_masses_by_direction_mₑ": {"along b": 0.77, "along [101]": 2.1, "at 4° from [10−1]": 17}, "hole_density_of_states_mass_mₑ": 3.6, "effective_density_of_valence_states_at_300_K_per_cm3": 1.7e+20, "valence_top_at": "zone-boundary point k = (0.5, 0, −0.5)", "distance_to_the_next_valence_band_eV": 0.03}, "ground_state": {"method": "r²SCAN", "program": "dft", "energy_above_hull_meV_per_atom": 53, "magnetic_order": "none"}, "run_times": {"this_property": ["r²SCAN single point with band energies, 6 runs (12 atoms, 100 k-points): from 10 s (bands at 59 k-points) to 16 s (bands at 320 k-points) on 16 vCPUs, summing to 76 s.", "r²SCAN single point with band energies (12 atoms, 100 k-points, bands at 1 k-point): 24 s on 4 vCPUs (Intel Xeon).", "BoltzTraP2, band interpolation and Boltzmann transport (12 atoms, 5 bands, 728 irreducible k-points): 25 s on 4 vCPUs (Intel Xeon).", "Together these used 24 vCPU-minutes."]}}